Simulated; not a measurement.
{"formula": "Sc3Ni3Ga", "space_group": "Cmcm", "property": "plasma frequency and Fermi velocity", "method": {"name": "r²SCAN", "program": "The DFT code and BoltzTraP2 26.3.1", "known_error": "In our tests on 28 metals, its plasma frequencies missed the measured ones by 13% in the median and were mostly too high, most of all in the magnets Fe and FeSn, at 1.7 and 2.6 times the measured."}, "notes": ["BoltzTraP2 interpolated the bands from 1160 irreducible k-points. The sums over the Fermi surface are at 300 K, without spin–orbit coupling. The plasma frequency is Drude's, unscreened. All electrons are taken to have one mean free path λ, which isn't calculated. Correlations that make electrons heavier are left out."], "structure": {"cell": {"a": 4.064, "b": 9.109, "c": 12.118}, "sites": [["Sc", "4c", 0, 0.017, 0.25], ["Sc", "8f", 0, 0.2979, 0.1054], ["Ni", "4c", 0, 0.7318, 0.25], ["Ni", "8f", 0, 0.4128, 0.5912], ["Ga", "4a", 0, 0, 0]], "relaxed_in": "r²SCAN", "starting_structure": "a calculated one from the Alexandria database"}, "values": {"plasma_frequency_eV": 3.2, "rms_fermi_velocity_1e5_m_per_s": 3.11, "resistivity_times_mean_free_path_1e-16_ohm_m2": 16.7, "lowest_plasma_frequency_eV": 2.17, "highest_plasma_frequency_eV": 4.55, "resistivity_times_mean_free_path_along_best_axis_1e-16_ohm_m2": 8.92, "resistivity_times_mean_free_path_along_worst_axis_1e-16_ohm_m2": 30.1}, "ground_state": {"method": "r²SCAN", "program": "dft", "energy_above_hull_meV_per_atom": 34, "magnetic_order": "none"}, "notes_on_the_results": {"notes": ["The plasma frequency is 4.55 eV along a, 2.32 along c and 2.17 along b, with a root mean square of 3.20. On their own k-mesh, these sums have 0.65 states per eV and atom at the Fermi level.", "The resistivity times λ is 8.92 × 10⁻¹⁶ Ω m² along a, 28.7 along c and 30.1 along b, with a harmonic mean of 16.7."]}, "run_times": {"this_property": ["r²SCAN single point with band energies, 8 runs (14 atoms, 240 k-points): from 13 s (bands at 68 k-points) to 35 s (bands at 580 k-points) on 16 vCPUs (AMD EPYC), summing to 3.5 min.", "BoltzTraP2, band interpolation and Boltzmann transport, 4 runs (14 atoms, 10 bands): from 7 s (186 irreducible k-points) to 16 s (1,160 irreducible k-points) on 4 vCPUs (AMD EPYC), summing to 41 s.", "Together these used 60 vCPU-minutes."]}}